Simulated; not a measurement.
{"material": "A monolayer of CuInP₂Se₆, of CuInP₂S₆'s type, at −4% biaxial strain", "series": ["A monolayer of CuInP₂Se₆: the biaxial strain changes"], "method": "Plane-wave PAW DFT in VASP, with static nuclei and a dipole correction, for a free-standing layer. It's relaxed in r²SCAN+rVV10 at 600 eV and 6×6 k-points, and everything is relaxed again in each of r²SCAN, PBEsol and LDA. The strain is from each method's own relaxed lattice (positive is tensile), and is held. No larger cell was tried, so an antipolar or other form could lie lower. HSE06 gives single points on the r²SCAN+rVV10 structures, at 450 eV and 3×3 k-points. Levels are generalised Kohn–Sham ones, on the mesh and the lines of symmetry, or for HSE06 on its mesh and at the main method's edges and valleys. Spin–orbit coupling is left out unless it's named, and starts with spin were tried in r²SCAN+rVV10. The layer's type of structure is assumed, and it may never have been made in that form. The polar form is tested by shaking it and relaxing it again without symmetry, in one cell. A reversal is the same in every cell, on the polar form's lattice. Its path is a climbing-image elastic band without symmetry, by way of the lowest of several forms that lie midway between the polarities. Any other of those that lies under that band's top gets a band too, and the lowest top, to within 1%, is the barrier. It's tested for a lower way beside it, by its curvatures or, if it's a midway form, by a shake. HSE06's barrier is only the highest of its energies at the summits and wells of r²SCAN+rVV10's path, and not its own saddle's. Real layers switch by nuclei and moving walls, so the barrier gives no coercive field or Curie temperature. The FFT grids are set by hand, so that compared runs share them, and VASP warns wherever one is under its accurate size.", "definitions": "The cell is hexagonal, with 10 atoms. The polar shift is the height of the mobile ion (Cu or Ag) over the middle of the chalcogens' two planes. The potential's step is the electrostatic potential in the vacuum above less that below, and so is positive where the dipole points up. An electron's vacuum level is that much higher below than above. The polarisation is the dipole per area, which is ε₀ times the step. The barrier is the top of the path over the polar form, with that form's lattice held.", "known_errors": ["Against measurements, r²SCAN+rVV10's mean absolute error, as a share of their mean, is 0.4% for lattice constants (16 values; 8% in changes between like cases, with 15 of 16 the right way; mark met); 21% for polar displacements in the types of NbOI₂ and CuInP₂S₆ (8 values, mostly too low; 33% in changes between like cases, with 5 of 5 the right way; mark missed); 5% for the metals' pairing in NbOI₂'s type (3 values, mostly too high; 16% in changes between like cases, with 3 of 3 the right way; mark met); and it's right on whether one cell is polar, antipolar or centred for 17 of 17 compounds (mark met). The marks are our own, and were set beforehand. Nearly all those measurements are of bulk crystals, and some at room temperature. They don't include the lattices of SnS, SnSe, GeS or GeSe, on which the methods differ far more.", "Polarisations and barriers weren't checked against measurements. In an early sample of these monolayers, r²SCAN+rVV10's barriers differ from the RPA's by 4.6% (4 cases, mostly above, and 8% at worst). A barrier depends steeply on the lattice. Repeats with other shakes and four times the search found no lower form, and moved the relaxed barriers by up to 0.2 meV a cell in SnS, GeSe and In₂Se₃, and 2.5 meV (0.9%) in CuInP₂S₆.", "In an early sample, Quantum ESPRESSO differs from VASP by 0.1% (2 cases, mostly below, and 0.8% at worst) in the polarisation, and 3.0% (2 cases, and 47% at worst) in the barrier. Each such percentage is the sum of the differences' sizes over the sum of the values'. A later case can differ by more than the sample's worst.", "Band edges and gaps weren't checked against measurements. These methods' gaps, HSE06's included, are usually under a free layer's quasiparticle gap."], "verdict": {"r²SCAN+rVV10": "It has no polar well of 0.1 meV a cell or more.", "r²SCAN": "The polar form is a local minimum.", "PBEsol": "It has no polar well of 0.1 meV a cell or more.", "LDA": "It has no polar well of 0.1 meV a cell or more.", "methods_agree_on_whether_it_has_a_stable_polar_form": "no"}, "form_relaxed_from_a_polar_start": {"r²SCAN+rVV10": {"lattice_A": [6.159], "thickness_A": 3.49, "polar_shift_A": -0.025}, "r²SCAN": {"lattice_A": [6.189], "thickness_A": 3.58, "polar_shift_A": 1.289}, "PBEsol": {"lattice_A": [6.112], "thickness_A": 3.48, "polar_shift_A": -0.002}, "LDA": {"lattice_A": [6.051], "thickness_A": 3.46, "polar_shift_A": 0.001}, "r²SCAN+rVV10_bonds_A": ["Cu: 3 Se at 2.61, 3 Se at 2.64", "In: 3 Se at 2.73, 3 Se at 2.74"], "tension_along_x_and_y_N_per_m": {"r²SCAN+rVV10": [-3.24, -3.24], "r²SCAN": [-4.36, -4.36], "PBEsol": [-3.12, -3.12], "LDA": [-3.41, -3.41]}, "polarisation_pC_per_m": {"r²SCAN": 3.52}, "potential's_step_V": {"r²SCAN+rVV10": -0.008, "r²SCAN": 0.397, "PBEsol": -0.001, "LDA": 0.0, "HSE06": -0.008}, "gap_eV": {"r²SCAN+rVV10": 1.166, "r²SCAN": 1.566, "PBEsol": 0.754, "PBEsol with spin–orbit coupling": 0.698, "LDA": 0.736, "HSE06": 1.853}, "valence_and_conduction_edges_against_the_vacuum_above_eV": {"r²SCAN+rVV10": [-5.008, -3.842], "r²SCAN": [-5.243, -3.677], "PBEsol": [-4.771, -4.017], "PBEsol with spin–orbit coupling": [-4.708, -4.01], "LDA": [-4.911, -4.175], "HSE06": [-5.525, -3.672]}, "their_places": {"r²SCAN+rVV10": ["K", "Γ"], "PBEsol with spin–orbit coupling": ["Γ", "Γ"], "HSE06": ["K", "Γ"]}}, "other_forms'_energies_on_that_lattice_meV_per_cell": {"with no polar shift": {"r²SCAN+rVV10": -0.1, "r²SCAN": 10.41, "PBEsol": -0.01, "LDA": -0.02}, "with the mobile ion in the middle plane, moved towards the other metal": {"r²SCAN": 10.08}, "with the mobile ion in the middle plane, moved towards the phosphorus": {"r²SCAN": "relaxes to no shift"}}, "reversal_with_the_lattice_held": {"barrier_meV_per_cell": {"r²SCAN": 23.45}, "route": {"r²SCAN": "By the form with the mobile ion in the middle plane, moved towards the other metal, with a top on each side of that."}}, "r²SCAN+rVV10_structure_relaxed_from_a_polar_start": {"cell_A": [[5.3338, -3.0795, 0.0], [5.3338, 3.0795, 0.0], [0.0, 0.0, 18.0]], "fractional_positions": {"Cu": "0.3333 0.3333 0.5039", "In": "0.6667 0.6667 0.5057", "P": "0.0000 0.0000 0.5681; 0.0000 0.0000 0.4427", "Se": "0.0162 0.3305 0.6022; 0.6543 0.3315 0.4084; 0.6533 0.0162 0.6022; 0.0143 0.6543 0.4084; 0.3305 0.6533 0.6022; 0.3315 0.0143 0.4084"}}, "run_times": ["r²SCAN+rVV10 relaxation in VASP, 2 runs (10 atoms): 776 to 1,716 s each on 32 vCPUs (AMD EPYC).", "r²SCAN+rVV10 relaxation in VASP, 5 runs (10 atoms): 126 to 2,040 s each on 16 vCPUs (AMD EPYC).", "r²SCAN+rVV10 single point and bands in VASP (10 atoms): 252 s on 32 vCPUs (AMD EPYC).", "r²SCAN relaxation in VASP, 7 runs (10 atoms): 547 to 1,885 s each on 16 vCPUs (AMD EPYC, Intel Xeon).", "r²SCAN single point and bands in VASP (10 atoms): 545 s on 32 vCPUs (AMD EPYC).", "r²SCAN relaxation in VASP, 4 runs (10 atoms): 632 to 1,060 s each on 32 vCPUs (AMD EPYC, Intel Xeon).", "r²SCAN elastic band in VASP, 5 runs (10 atoms): 1,821 to 2,927 s each on 32 vCPUs (AMD EPYC).", "PBEsol relaxation in VASP, 3 runs (10 atoms): 82 to 1,718 s each on 8 vCPUs (AMD EPYC).", "PBEsol single point and bands in VASP (10 atoms): 202 s on 16 vCPUs (AMD EPYC).", "PBEsol single point and bands with spin–orbit coupling in VASP (10 atoms): 670 s on 32 vCPUs (AMD EPYC).", "PBEsol relaxation in VASP (10 atoms): 942 s on 16 vCPUs (AMD EPYC).", "LDA relaxation in VASP, 3 runs (10 atoms): 76 to 1,712 s each on 8 vCPUs (AMD EPYC).", "LDA single point and bands in VASP (10 atoms): 206 s on 16 vCPUs (AMD EPYC).", "LDA relaxation in VASP (10 atoms): 1,460 s on 16 vCPUs (AMD EPYC).", "HSE06 single point in VASP (10 atoms): 390 s on 32 vCPUs (AMD EPYC).", "r²SCAN+rVV10 single points with spin in VASP (10 atoms): 434 s on 16 vCPUs (AMD EPYC)."]}